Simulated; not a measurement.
{"material": "amorphous Sn₆₁Ga₃₂Zn₇ oxide", "nominal_atomic_percent": {"Ga": 11.55, "O": 63.9, "Sn": 22.02, "Zn": 2.53}, "how_its_cells_were_made": "The learned potential PET-MAD-S 1.6 cooled 6 melts of about 101 atoms (starting temperature 3300 to 3800 K) at 72 to 84 K/ps, with its pressure corrected to DFT's, to 45% of their starting temperature, and then to 300 K in a few ps. VASP, in r²SCAN+rVV10 without spin, then relaxed each glass's atoms and volume at 0 K. Springs kept the hot anions from pairing. So fast a quench leaves more disorder than a real glass has, and the composition may really crystallise or unmix.", "cell": "Number 4 of 6. One cell's values scatter about the glass's.", "atoms_in_the_cell": {"Ga": 10, "O": 62, "Sn": 22, "Zn": 3}, "structure": {"method": "A learned potential's quench, last relaxed in r²SCAN+rVV10 by our DFT code.", "cubic_cell_side_angstrom": 10.536, "positions_angstrom": {"Ga": [[9.23, 0.47, 9.12], [1.82, 5.74, 7.22], [3.14, 5.12, 2.97], [4.21, 1.4, 0.37], [9.24, 7.85, 10.43], [7.3, 5.67, 4.82], [4.57, 7.26, 0.8], [7.52, 1.49, 1.12], [0.48, 3.87, 4.67], [0.46, 8.61, 7.89]], "O": [[6.74, 4.04, 8.14], [9.79, 4.6, 0.17], [7.41, 5.31, 3.03], [3.89, 3.86, 8.25], [1.14, 10.11, 6.91], [5.51, 7.66, 2.43], [2.99, 8.23, 1.09], [7.59, 1.09, 9.74], [9.34, 6.73, 1.49], [6.31, 9.46, 7.66], [2.2, 3.69, 3.61], [3.65, 0.95, 7.11], [3.57, 6.27, 7.03], [1.49, 2.14, 8.17], [1.63, 1.8, 5.3], [4.75, 3.2, 0.25], [3.68, 6.49, 9.71], [5.62, 6.28, 5.23], [10.19, 3.38, 2.97], [6.64, 5.82, 0.54], [10.3, 5.6, 4.24], [4.42, 3.63, 5.81], [1.53, 4.26, 6.21], [9.09, 0.68, 1.82], [1.85, 3.51, 0.44], [8.38, 7.92, 3.85], [9.32, 0.25, 4.43], [2.42, 0.78, 10.52], [9.63, 2.73, 5.52], [4.62, 0.46, 9.38], [0.37, 9.12, 1.52], [0.84, 7.16, 6.67], [7.03, 2.19, 3.03], [7.46, 3.33, 0.68], [9.07, 1.08, 7.4], [6.57, 1.57, 6.14], [5.38, 8.31, 9.97], [0.35, 10.16, 9.36], [3.37, 9.3, 3.57], [3.09, 6.7, 3.95], [10.09, 1.83, 10.28], [0.42, 8.52, 4.05], [9.26, 3.76, 8.34], [8.31, 9.18, 9.26], [6.06, 0.28, 1.13], [7.1, 3.97, 5.51], [1.54, 6.09, 2.01], [9.35, 8.69, 6.79], [1.1, 0.84, 2.74], [4.01, 1.33, 2.17], [8.36, 6.62, 9.19], [4.88, 3.99, 3.28], [5.92, 9.53, 4.49], [6.01, 6.72, 7.85], [4.11, 5.44, 1.39], [4.37, 1.24, 4.63], [4.16, 8.77, 6.33], [0.23, 7.57, 9.44], [1.53, 5.08, 8.91], [8.31, 6.41, 6.18], [8.09, 8.81, 1.25], [2.59, 8.77, 8.65]], "Sn": [[9.91, 7.3, 5.27], [1.94, 8.09, 2.78], [4.63, 7.91, 4.49], [5.94, 4.22, 1.64], [3.3, 4.52, 10.09], [5.78, 2.69, 4.55], [7.73, 7.83, 7.67], [0.63, 0.53, 0.85], [9.38, 9.45, 2.89], [0.44, 3.46, 9.49], [2.85, 2.79, 6.78], [5.21, 5.01, 7.05], [4.33, 7.83, 8.17], [2.38, 0.25, 8.57], [7.43, 7.11, 2.12], [10.34, 5.11, 2.05], [2.65, 1.7, 3.52], [8.06, 2.84, 6.96], [7.97, 4.72, 9.72], [10.47, 0.81, 5.94], [5.24, 10.52, 6.17], [6.35, 10.03, 9.74]], "Zn": [[1.91, 7.55, 10.22], [8.94, 2.02, 3.51], [5.08, 10.31, 2.83]]}}, "density": {"method": "The volume that VASP's r²SCAN+rVV10 gave after the learned potential's quench.", "known_error": "It was 4% from the measured density (root mean square) in 45 oxide glasses and dense films.", "g_per_cm3": 6.38}, "thermal_conductivity": {"method": "Calculated by the harmonic theory of Allen and Feldman, in r²SCAN+rVV10 without spin, by our plane-wave PAW DFT code. That relaxed the cell's atoms again at its volume, to 0.003 eV/Å, and found its force constants by perturbation theory, at 500 eV and Γ. They were interpolated to 4×4×4 wavevectors, with the long-ranged forces of the Born charges. A mode's diffusivity sums its couplings to the others by the heat flux, and we gave that sum's delta function a Gaussian's standard deviation of 1.1 meV, which is four spacings of the lower half of the modes. The modes have Bose–Einstein statistics, and the structure is frozen at every temperature. Anharmonicity, the long free paths of sound waves, any electrons' heat and a film's interfaces are left out.", "known_error": "It usually reads low, and it failed its check on films. For about 55 bulk oxide glasses at room temperature, it gave a median 0.8 of the measured value, and 0.65 to 1.1 for eight in ten. About a quarter of those were measured as diffusivities, which we multiplied by our own heat capacities. For 19 oxide and nitride films the median was 0.8 too, but that range was 0.5 to 1.6, and it predicted the changes between one laboratory's films no better than assuming none. In–Zn and In–Ga–Zn oxides read 0.45 to 0.75, and no oxide of Hf or Zr could be checked. Other temperatures are nearly unchecked, and the cold values can be much lower still, as Si₃N₄'s was at 100 K.", "at_300_k_w_per_m_k": 0.876, "along_x_y_and_z_at_300_k_w_per_m_k": [0.86, 0.858, 0.911], "by_temperature_w_per_m_k": {"100 K": 0.455, "150 K": 0.619, "200 K": 0.736, "250 K": 0.818, "300 K": 0.876, "400 K": 0.948, "500 K": 0.987, "600 K": 1.01}}, "dielectric_response": {"method": "Perturbation theory in r²SCAN+rVV10 by our DFT code, on a shifted 2×2×2 mesh, with the ions' part from the harmonic modes at Γ. One soft mode can dominate that part in a cell.", "known_error": "These weren't themselves checked against measurements. In 356 oxide cells both constants were a median 2% above those of a method in VASP, whose static constant erred by about 25% against measured oxides. That one was 1.6 to 1.8 times too high for five of nine films with much La or Zr, and only 0.4 to 0.6 of the four highest measured constants, those of Nb₂O₅, SrTa₂O₆, LaLuO₃ and a bismuth borate.", "electronic_dielectric_constant": 4.17, "static_dielectric_constant": 15.1, "mean_born_charges_e": {"Ga": 3.12, "O": -2.08, "Sn": 4.13, "Zn": 2.23}}, "run_times": ["r²SCAN+rVV10 relaxation, perturbation theory with a field and Allen–Feldman sums in our DFT code (97 atoms): 651 s on 16 vCPUs (AMD EPYC)."]}